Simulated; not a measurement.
{"formula": "Ca2SnN2", "space_group": "Cmce", "property": "plasma frequency and Fermi velocity", "method": {"name": "r²SCAN", "program": "The DFT code and BoltzTraP2 26.3.1", "known_error": "In our tests on 28 metals, its plasma frequencies missed the measured ones by 13% in the median and were mostly too high, most of all in the magnets Fe and FeSn, at 1.7 and 2.6 times the measured."}, "caution": "Some of these results are doubtful; see the notes after them.", "values": {"plasma_frequency_eV": null, "rms_fermi_velocity_1e5_m_per_s": null, "resistivity_times_mean_free_path_1e-16_ohm_m2": null}, "structure": {"cell": {"a": 5.084, "b": 11.193, "c": 12.035}, "sites": [["Ca", "8f", 0, 0.0393, 0.1379], ["Ca", "8f", 0, 0.1381, 0.5462], ["Sn", "8f", 0, 0.243, 0.3146], ["N", "8f", 0, 0.062, 0.3589], ["N", "8f", 0, 0.1518, 0.9548]], "relaxed_in": "r²SCAN", "starting_structure": "a calculated one from the Materials Project"}, "ground_state": {"method": "r²SCAN", "program": "dft", "energy_above_hull_meV_per_atom": 0, "magnetic_order": "none"}, "notes_on_the_results": {"notes": ["The sums over the Fermi surface are at 300 K, without spin–orbit coupling. The plasma frequency is Drude's, unscreened. All electrons are taken to have one mean free path λ, which isn't calculated. Correlations that make electrons heavier are left out. The figures below failed a check, so they are only a guide, and aren't given as values.", "The plasma frequency is 1.75 eV along a, 0.62 along c and 0.24 along b, with a root mean square of 1.08. The root-mean-square velocity is 4.55 × 10⁵ m/s. On their own k-mesh, these sums have 0.037 states per eV and atom at the Fermi level.", "The resistivity times λ is 88.8 × 10⁻¹⁶ Ω m² along a, 513 along c and 2100 along b, with a harmonic mean of 219. A product of over 999 isn't given as a value, since it is only rough, and the k-mesh's noise can make it far too low.", "These figures aren't quite converged: between the two densest k-meshes that were used, the lowest, the middle and the highest plasma frequency differ by 0.04, 0.02 and 0.12 eV, and their root mean square by 6%.", "These figures fail our check of the slopes at some points, where the interpolated ones are about 8% too shallow.", "The remaining notes are on the crystal's structure and ground state.", "The ground state's bands, in r²SCAN, touch or overlap only slightly, and that functional can close a real gap."]}, "run_times": {"this_property": ["r²SCAN single point with band energies, 27 runs (20 atoms, 80 k-points): from 12 s (bands at 59 k-points) to 78 s (bands at 1,393 k-points) on 16 vCPUs (AMD EPYC), summing to 22 min.", "BoltzTraP2, band interpolation and Boltzmann transport, 5 runs (20 atoms, 4 bands): from 3 s (59 irreducible k-points) to 28 s (2,084 irreducible k-points) on 4 vCPUs (AMD EPYC), summing to 42 s.", "BoltzTraP2, band interpolation and Boltzmann transport, 2 runs (20 atoms, 4 bands): 1.8 min (5,478 irreducible k-points) and 17 min (15,326 irreducible k-points) on 32 vCPUs (AMD EPYC).", "Together these used 16 vCPU-hours."]}}